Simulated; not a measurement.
{"material": "KNbO₃/YScO₃ on PrScO₃(001)", "family": "junctions of perovskite oxides", "design": {"substrate": "PrScO3", "face": "001", "first": "KNbO3", "second": "YScO3"}, "junction": "KNbO₃/YScO₃ on PrScO₃(001)", "structure": "perovskite", "substrate": "PrScO₃", "face": "(001)", "method": {"program": "dft", "version": "0.2.0 for most permittivities and relaxations of superlattices", "settings": "PAW at 520 eV. Each layer is relaxed in r²SCAN as a strained bulk crystal. Its band edges are those of a dielectric-dependent hybrid, which is PBE0 with its share of exact exchange set once to the inverse of the layer's electronic permittivity in r²SCAN. r²SCAN adds the shifts from a finer k-mesh and from spin–orbit coupling. The potentials at the atoms of an r²SCAN superlattice line up the two layers, whose middles are held while the interfaces relax, and the barriers are the mean of its two interfaces'."}, "check_against_measurements": {"summary": "The barrier for holes was compared with five measured junctions (Schafranek et al., 2011; Treske et al., 2015; Baniecki et al., 2017; Kim et al., 2019; Hoffmann et al., 2026), which are too few for a verdict. Two of the five are photoemission values that their authors think 0.3 and 0.4 eV too small, and two more junctions were left out since laboratories disagree. Its mean error was 0.58 eV in a value, more than the measured values' mean size of 0.34 eV, and 0.43 eV in a change between two junctions, which beats predicting no change (0.73 eV) only through one of the five. Two barriers calculated as 1.1 eV were measured as 0.16 and 0.30 eV, and one calculated as −0.54 eV as 0.15 eV. HSE06, which hadn't been chosen beforehand, did better on the same five, with 0.37 eV in a value and 0.16 eV in a change. The barrier for electrons did worse than predicting no change, with a mean error of 1.2 eV on six junctions, whose values were derived from valence offsets and gaps, or from tunnelling fits that their authors call underestimates (Kim et al., 2017 and 2019; Cho et al., 2021). Alloys and the gaps are unchecked.", "properties": {"barrier for holes": {"bar": "missed, with too few cases, an error in a change of 0.43 eV, against a bar of 0.35 and 0.73 for predicting no change, and an error in a value of 0.58 eV, against a bar of 0.17", "least_change_taken_as_resolved": "0.75 eV"}}, "failed": {"barrier for electrons": "an error in a change of 0.83 eV, against a bar of 0.13 and 0.27 for predicting no change"}}, "warnings": "An alloy is one small ordered cell, the interfaces are undoped, and the atoms don't vibrate. Whether a layer could be grown, or would relax its strain, separate or take another structure, is untested. Each bulk layer keeps a centre of inversion, so a ferroelectric is calculated unpolarised. The superlattice's free planes can polarise. In five junctions with a titanate, barring their moves in the plane changed the r²SCAN line-up by up to 0.05 eV. Relaxed in the DFT code's r²SCAN, eleven alloys' lattice constants lay from 0.1% below to 0.8% above the interpolated ones, so an alloy's strains can be out by that much. Two B cations in equal amounts are in rock-salt order, whose gap may be far from a random alloy's. The layers share an AO plane at one interface and a BO₂ plane at the other, and the barriers are the mean of the two. Those planes leave no charge even where the cations' valences differ, so any electron gas is left out.", "definitions": "The barrier for electrons is the second layer's conduction edge less the first's, and that for holes is the first's valence edge less the second's. Of the four methods, the last is the result, and the only one that the check against measurements speaks of. The substrate only sets the lattice in the plane. Strain is positive under tension, against a lattice that in an alloy is interpolated linearly between calculated ones.", "barriers_from_the_first_layer_into_the_second_eV": {"r²SCAN": {"electrons": 2.782, "holes": -0.082}, "HSE06": {"electrons": 3.137, "holes": -0.082}, "dielectric-dependent hybrid": {"electrons": 3.253, "holes": 0.244}, "that hybrid with spin–orbit coupling": {"electrons": 3.288, "holes": 0.245}}, "calculated_alignment": "straddling (type I)", "layers": [{"material": "KNbO₃", "is_an_ordered_model_of_an_alloy": false, "strains_along_the_cell_vectors_in_the_plane_percent": [0.99, 0.99], "principal_strains_in_the_plane_percent": [0.99, 0.99], "strain_along_the_growth_percent": -0.37, "mean_bonds_A": {"Nb–O": 2.009}, "mean_B_O_B_angles_degrees": {"in the plane": 180.0, "across the plane": 180.0}, "electronic_permittivity_r2scan": 5.79, "share_of_exact_exchange": 0.173, "orbitals_of_the_edges_r2scan": {"valence": {"O 2p": 1.0}, "conduction": {"Nb 4d": 1.0}}, "gap_eV": {"r²SCAN": 1.885, "HSE06": 2.759, "dielectric-dependent hybrid": 2.859, "that hybrid with spin–orbit coupling": 2.821}, "structure_before_relaxing_A": {"symbols": ["O", "O", "O", "O", "O", "O", "O", "O", "O", "O", "O", "O", "Nb", "Nb", "Nb", "Nb", "K", "K", "K", "K"], "cell": [[5.708, 0.0, 0.0], [0.0, 5.708, 0.0], [0.0, 0.0, 7.944863]], "positions": [[1.2843, 1.5697, -0.19865], [4.1383, 1.2843, 0.19865], [1.5697, 4.4237, -0.19865], [4.4237, 4.1383, 0.19865], [0.285359, 0.0, 1.986216], [2.568641, 2.854, 1.986216], [1.2843, 1.5697, 4.171081], [4.1383, 1.2843, 3.773782], [1.5697, 4.4237, 4.171081], [4.4237, 4.1383, 3.773782], [-0.285359, 0.0, 5.958647], [3.139359, 2.854, 5.958647], [0.0, 0.0, 0.0], [2.854, 2.854, 0.0], [0.0, 0.0, 3.972431], [2.854, 2.854, 3.972431], [2.854, 0.0, 1.986216], [0.0, 2.854, 1.986216], [2.854, 0.0, 5.958647], [0.0, 2.854, 5.958647]]}, "structure_after_relaxing_A": {"symbols": ["O", "O", "O", "O", "O", "O", "O", "O", "O", "O", "O", "O", "Nb", "Nb", "Nb", "Nb", "K", "K", "K", "K"], "cell": [[5.708, 0.0, 0.0], [0.0, 5.708, 0.0], [0.0, 0.0, 7.962785]], "positions": [[1.42703, 1.426978, 7.962469], [4.28103, 1.427022, 0.000316], [1.42697, 4.280978, 7.962469], [4.28097, 4.281022, 0.000316], [0.000495, -8.2e-05, 1.990696], [2.853505, 2.853918, 1.990696], [1.42703, 1.426978, 3.981708], [4.28103, 1.427022, 3.981076], [1.42697, 4.280978, 3.981708], [4.28097, 4.281022, 3.981076], [5.707505, 8.2e-05, 5.972088], [2.854495, 2.854082, 5.972088], [-0.0, 0.0, 0.0], [2.854, 2.854, 0.0], [-0.0, -0.0, 3.981392], [2.854, 2.854, 3.981392], [2.854011, -2.2e-05, 1.990696], [-1.1e-05, 2.853978, 1.990696], [2.853989, 2.2e-05, 5.972088], [1.1e-05, 2.854022, 5.972088]]}}, {"material": "YScO₃", "is_an_ordered_model_of_an_alloy": false, "strains_along_the_cell_vectors_in_the_plane_percent": [2.4, 2.4], "principal_strains_in_the_plane_percent": [2.4, 2.4], "strain_along_the_growth_percent": -1.88, "mean_bonds_A": {"Sc–O": 2.12}, "mean_B_O_B_angles_degrees": {"in the plane": 142.1, "across the plane": 135.0}, "electronic_permittivity_r2scan": 4.37, "share_of_exact_exchange": 0.229, "orbitals_of_the_edges_r2scan": {"valence": {"O 2p": 0.99, "Y 4d": 0.006}, "conduction": {"O 2p": 0.056, "Sc 3d": 0.796, "Y 4d": 0.148}}, "gap_eV": {"r²SCAN": 4.585, "HSE06": 5.814, "dielectric-dependent hybrid": 6.356, "that hybrid with spin–orbit coupling": 6.354}, "structure_before_relaxing_A": {"symbols": ["O", "O", "O", "O", "O", "O", "O", "O", "O", "O", "O", "O", "Sc", "Sc", "Sc", "Sc", "Y", "Y", "Y", "Y"], "cell": [[5.708, 0.0, 0.0], [0.0, 5.708, 0.0], [0.0, 0.0, 7.771437]], "positions": [[1.2843, 1.5697, -0.194282], [4.1383, 1.2843, 0.194282], [1.5697, 4.4237, -0.194282], [4.4237, 4.1383, 0.194282], [0.285406, 0.0, 1.942859], [2.568594, 2.854, 1.942859], [1.2843, 1.5697, 4.08], [4.1383, 1.2843, 3.691437], [1.5697, 4.4237, 4.08], [4.4237, 4.1383, 3.691437], [-0.285406, 0.0, 5.828578], [3.139406, 2.854, 5.828578], [0.0, 0.0, 0.0], [2.854, 2.854, 0.0], [0.0, 0.0, 3.885718], [2.854, 2.854, 3.885718], [2.854, 0.0, 1.942859], [0.0, 2.854, 1.942859], [2.854, 0.0, 5.828578], [0.0, 2.854, 5.828578]]}, "structure_after_relaxing_A": {"symbols": ["O", "O", "O", "O", "O", "O", "O", "O", "O", "O", "O", "O", "Sc", "Sc", "Sc", "Sc", "Y", "Y", "Y", "Y"], "cell": [[5.708, 0.0, 0.0], [0.0, 5.708, 0.0], [0.0, 0.0, 7.734576]], "positions": [[1.079833, 1.783538, 7.251832], [3.933833, 1.070462, 0.482744], [1.774167, 4.637538, 7.251832], [4.628167, 3.924462, 0.482744], [0.726664, 0.3373, 1.933644], [2.127336, 3.1913, 1.933644], [1.079833, 1.783538, 4.350032], [3.933833, 1.070462, 3.384544], [1.774167, 4.637538, 4.350032], [4.628167, 3.924462, 3.384544], [4.981336, -0.3373, 5.800932], [3.580664, 2.5167, 5.800932], [0.0, 0.0, -0.0], [2.854, 2.854, -0.0], [0.0, 0.0, 3.867288], [2.854, 2.854, 3.867288], [2.895671, -0.312914, 1.933644], [-0.041671, 2.541086, 1.933644], [2.812329, 0.312914, 5.800932], [0.041671, 3.166914, 5.800932]]}}], "superlattice": {"thicknesses_A": {"KNbO₃": 21.9, "YScO₃": 25.1}, "atoms_held": [1, 3, 6, 8, 11, 14, 17, 20, 23, 26, 29, 31, 34, 36, 39, 42, 45, 48, 51, 53, 56, 59, 63, 66, 70, 73, 76, 79, 82, 85, 89, 92, 95, 98, 102, 105, 108, 111, 115, 118], "structure_before_relaxing_A": {"symbols": ["O", "O", "O", "O", "O", "O", "O", "O", "O", "O", "O", "O", "O", "O", "O", "O", "O", "O", "O", "O", "O", "O", "O", "O", "O", "O", "O", "O", "O", "O", "O", "O", "O", "Nb", "Nb", "Nb", "Nb", "Nb", "Nb", "Nb", "Nb", "Nb", "Nb", "Nb", "K", "K", "K", "K", "K", "K", "K", "K", "K", "K", "K", "O", "O", "O", "O", "O", "O", "O", "O", "O", "O", "O", "O", "O", "O", "O", "O", "O", "O", "O", "O", "O", "O", "O", "O", "O", "O", "O", "O", "O", "O", "O", "O", "O", "O", "O", "O", "O", "O", "O", "Sc", "Sc", "Sc", "Sc", "Sc", "Sc", "Sc", "Sc", "Sc", "Sc", "Sc", "Sc", "Sc", "Y", "Y", "Y", "Y", "Y", "Y", "Y", "Y", "Y", "Y", "Y", "Y", "Y"], "cell": [[5.708, 0.0, 0.0], [0.0, 5.708, 0.0], [0.0, 0.0, 47.035031]], "positions": [[1.42703, 1.426978, 47.034715], [1.42703, 1.426978, 7.962469], [1.42703, 1.426978, 15.925254], [4.28103, 1.427022, 7.963101], [4.28103, 1.427022, 15.925886], [1.42697, 4.280978, 47.034715], [1.42697, 4.280978, 7.962469], [1.42697, 4.280978, 15.925254], [4.28097, 4.281022, 7.963101], [4.28097, 4.281022, 15.925886], [0.000495, 5.707918, 1.990696], [0.000495, 5.707918, 9.953481], [0.000495, 5.707918, 17.916266], [2.853505, 2.853918, 1.990696], [2.853505, 2.853918, 9.953481], [2.853505, 2.853918, 17.916266], [1.42703, 1.426978, 3.981708], [1.42703, 1.426978, 11.944493], [1.42703, 1.426978, 19.907278], [4.28103, 1.427022, 3.981076], [4.28103, 1.427022, 11.943861], [4.28103, 1.427022, 19.906646], [1.42697, 4.280978, 3.981708], [1.42697, 4.280978, 11.944493], [1.42697, 4.280978, 19.907278], [4.28097, 4.281022, 3.981076], [4.28097, 4.281022, 11.943861], [4.28097, 4.281022, 19.906646], [5.707505, 8.2e-05, 5.972088], [5.707505, 8.2e-05, 13.934873], [2.854495, 2.854082, 5.972088], [2.854495, 2.854082, 13.934873], [2.854495, 2.854082, 21.897658], [0.0, 0.0, 0.0], [0.0, 0.0, 7.962785], [0.0, 0.0, 15.92557], [2.854, 2.854, 7.962785], [2.854, 2.854, 15.92557], [0.0, 0.0, 3.981392], [0.0, 0.0, 11.944177], [0.0, 0.0, 19.906962], [2.854, 2.854, 3.981392], [2.854, 2.854, 11.944177], [2.854, 2.854, 19.906962], [2.854011, 5.707978, 1.990696], [2.854011, 5.707978, 9.953481], [2.854011, 5.707978, 17.916266], [5.707989, 2.853978, 1.990696], [5.707989, 2.853978, 9.953481], [5.707989, 2.853978, 17.916266], [2.853989, 2.2e-05, 5.972088], [2.853989, 2.2e-05, 13.934873], [1.1e-05, 2.854022, 5.972088], [1.1e-05, 2.854022, 13.934873], [1.1e-05, 2.854022, 21.897658], [1.079833, 1.783538, 23.348559], [1.079833, 1.783538, 31.083135], [1.079833, 1.783538, 38.817711], [3.933833, 1.070462, 24.314047], [3.933833, 1.070462, 32.048623], [3.933833, 1.070462, 39.783199], [3.933833, 1.070462, 0.482744], [1.774167, 4.637538, 23.348559], [1.774167, 4.637538, 31.083135], [1.774167, 4.637538, 38.817711], [4.628167, 3.924462, 24.314047], [4.628167, 3.924462, 32.048623], [4.628167, 3.924462, 39.783199], [4.628167, 3.924462, 0.482744], [0.726664, 0.3373, 25.764947], [0.726664, 0.3373, 33.499523], [0.726664, 0.3373, 41.234099], [2.127336, 3.1913, 25.764947], [2.127336, 3.1913, 33.499523], [2.127336, 3.1913, 41.234099], [1.079833, 1.783538, 28.181335], [1.079833, 1.783538, 35.915911], [1.079833, 1.783538, 43.650487], [3.933833, 1.070462, 27.215847], [3.933833, 1.070462, 34.950423], [3.933833, 1.070462, 42.684999], [1.774167, 4.637538, 28.181335], [1.774167, 4.637538, 35.915911], [1.774167, 4.637538, 43.650487], [4.628167, 3.924462, 27.215847], [4.628167, 3.924462, 34.950423], [4.628167, 3.924462, 42.684999], [4.981336, 5.3707, 21.897659], [4.981336, 5.3707, 29.632235], [4.981336, 5.3707, 37.366811], [4.981336, 5.3707, 45.101387], [3.580664, 2.5167, 29.632235], [3.580664, 2.5167, 37.366811], [3.580664, 2.5167, 45.101387], [0.0, 0.0, 23.831303], [0.0, 0.0, 31.565879], [0.0, 0.0, 39.300455], [2.854, 2.854, 23.831303], [2.854, 2.854, 31.565879], [2.854, 2.854, 39.300455], [2.854, 2.854, -0.0], [0.0, 0.0, 27.698591], [0.0, 0.0, 35.433167], [0.0, 0.0, 43.167743], [2.854, 2.854, 27.698591], [2.854, 2.854, 35.433167], [2.854, 2.854, 43.167743], [2.895671, 5.395086, 25.764947], [2.895671, 5.395086, 33.499523], [2.895671, 5.395086, 41.234099], [5.666329, 2.541086, 25.764947], [5.666329, 2.541086, 33.499523], [5.666329, 2.541086, 41.234099], [2.812329, 0.312914, 21.897659], [2.812329, 0.312914, 29.632235], [2.812329, 0.312914, 37.366811], [2.812329, 0.312914, 45.101387], [0.041671, 3.166914, 29.632235], [0.041671, 3.166914, 37.366811], [0.041671, 3.166914, 45.101387]]}, "structure_after_relaxing_A": {"symbols": ["O", "O", "O", "O", "O", "O", "O", "O", "O", "O", "O", "O", "O", "O", "O", "O", "O", "O", "O", "O", "O", "O", "O", "O", "O", "O", "O", "O", "O", "O", "O", "O", "O", "Nb", "Nb", "Nb", "Nb", "Nb", "Nb", "Nb", "Nb", "Nb", "Nb", "Nb", "K", "K", "K", "K", "K", "K", "K", "K", "K", "K", "K", "O", "O", "O", "O", "O", "O", "O", "O", "O", "O", "O", "O", "O", "O", "O", "O", "O", "O", "O", "O", "O", "O", "O", "O", "O", "O", "O", "O", "O", "O", "O", "O", "O", "O", "O", "O", "O", "O", "O", "Sc", "Sc", "Sc", "Sc", "Sc", "Sc", "Sc", "Sc", "Sc", "Sc", "Sc", "Sc", "Sc", "Y", "Y", "Y", "Y", "Y", "Y", "Y", "Y", "Y", "Y", "Y", "Y", "Y"], "cell": [[5.708, 0.0, 0.0], [0.0, 5.708, 0.0], [0.0, 0.0, 47.035031]], "positions": [[1.148992, 1.519678, 46.54809], [1.42703, 1.426978, 7.962469], [1.41564, 1.389613, 15.888558], [4.28103, 1.427022, 7.963101], [4.297799, 1.389314, 15.947021], [1.596073, 4.491992, 46.509604], [1.42697, 4.280978, 7.962469], [1.434997, 4.242862, 15.900003], [4.28097, 4.281022, 7.963101], [4.260252, 4.240733, 15.961713], [0.139014, 5.708843, 1.946992], [0.000495, 5.707918, 9.953481], [0.096708, 5.681144, 17.914278], [2.756568, 2.877611, 2.062467], [2.853505, 2.853918, 9.953481], [2.743425, 2.776822, 17.906295], [1.440519, 1.416325, 4.034496], [1.42703, 1.426978, 11.944493], [1.520454, 1.252386, 20.1749], [4.281368, 1.426213, 3.958843], [4.28103, 1.427022, 11.943861], [4.345518, 1.429621, 19.735049], [1.405701, 4.291095, 4.037353], [1.42697, 4.280978, 11.944493], [1.451096, 4.24436, 20.041214], [4.310765, 4.301977, 3.960763], [4.28097, 4.281022, 11.943861], [4.252378, 4.286614, 19.732168], [5.691188, 0.005542, 5.973816], [5.707505, 8.2e-05, 13.934873], [2.871634, 2.868787, 5.995504], [2.854495, 2.854082, 13.934873], [3.176192, 2.687195, 21.751303], [-0.111189, 0.001739, 0.029986], [0.0, 0.0, 7.962785], [0.008414, 0.149985, 15.926834], [2.854, 2.854, 7.962785], [2.84386, 2.999667, 15.920065], [0.012563, -0.169067, 4.025234], [0.0, 0.0, 11.944177], [-0.026697, 0.14196, 19.916231], [2.851746, 2.67065, 3.954484], [2.854, 2.854, 11.944177], [2.887836, 3.032656, 19.884174], [2.830419, 5.604088, 2.070121], [2.854011, 5.707978, 9.953481], [2.846114, 5.785555, 17.885479], [5.727111, 2.756122, 2.066884], [5.707989, 2.853978, 9.953481], [5.715291, 2.932112, 17.878953], [2.860443, -0.046212, 5.999687], [2.853989, 2.2e-05, 13.934873], [-0.001527, 2.805888, 5.998764], [1.1e-05, 2.854022, 13.934873], [0.033235, 2.983814, 21.885513], [1.383666, 1.588201, 23.461313], [1.079833, 1.783538, 31.083135], [1.072945, 1.793365, 38.816482], [4.087511, 1.138053, 24.140434], [3.933833, 1.070462, 32.048623], [3.932564, 1.082622, 39.773003], [4.023706, 1.034225, 0.095248], [1.974051, 4.716387, 23.430691], [1.774167, 4.637538, 31.083135], [1.766658, 4.642883, 38.813079], [4.630187, 4.014034, 24.41227], [4.628167, 3.924462, 32.048623], [4.610381, 3.945839, 39.801131], [4.667745, 3.967075, 0.080509], [0.767261, 0.313821, 25.782829], [0.726664, 0.3373, 33.499523], [0.738854, 0.357053, 41.212967], [2.14757, 3.227131, 25.774433], [2.127336, 3.1913, 33.499523], [2.119751, 3.201336, 41.221198], [1.130586, 1.771252, 28.187346], [1.079833, 1.783538, 35.915911], [1.102974, 1.779473, 43.664851], [4.014489, 1.119211, 27.102948], [3.933833, 1.070462, 34.950423], [3.959301, 1.088032, 42.654328], [1.790546, 4.623854, 28.222947], [1.774167, 4.637538, 35.915911], [1.814683, 4.671334, 43.600856], [4.691372, 3.905045, 27.27577], [4.628167, 3.924462, 34.950423], [4.67136, 3.910279, 42.724881], [5.197818, 5.643206, 21.791509], [4.983773, 5.387789, 29.631484], [4.981336, 5.3707, 37.366811], [5.055157, 5.440243, 45.058847], [3.596091, 2.505202, 29.631213], [3.580664, 2.5167, 37.366811], [3.511675, 2.552421, 45.064763], [0.150248, -0.046824, 23.84328], [0.0, 0.0, 31.565879], [-0.003845, 0.009184, 39.28965], [2.868746, 2.911144, 23.870339], [2.854, 2.854, 31.565879], [2.847078, 2.861864, 39.293705], [2.901295, 2.911369, -0.009037], [0.041803, -0.003925, 27.697404], [0.0, 0.0, 35.433167], [0.024828, 0.009275, 43.130283], [2.883307, 2.87896, 27.70109], [2.854, 2.854, 35.433167], [2.846056, 2.863092, 43.145792], [2.972962, 5.443815, 25.664533], [2.895671, 5.395086, 33.499523], [2.894298, 5.4074, 41.224833], [5.678734, 2.53265, 25.785727], [5.666329, 2.541086, 33.499523], [5.65473, 2.547205, 41.222174], [2.913931, 0.440068, 22.083021], [2.80772, 0.316372, 29.653439], [2.812329, 0.312914, 37.366811], [2.772095, 0.336654, 45.100961], [0.05446, 3.173646, 29.608758], [0.041671, 3.166914, 37.366811], [0.000756, 3.171131, 45.088755]]}}, "run_times": ["r²SCAN relaxation of a strained layer in the DFT code, 4 runs (20 atoms): 18 to 47 s each on 16 vCPUs (AMD EPYC, Intel Xeon).", "r²SCAN bands and permittivity of a strained layer in the DFT code, 2 runs (20 atoms): 55 to 94 s each on 16 vCPUs (AMD EPYC, Intel Xeon).", "r²SCAN, HSE06, dielectric-dependent hybrid and spin–orbit levels of a strained layer in the DFT code, 2 runs (20 atoms): 91 to 192 s each on 16 vCPUs (AMD EPYC, Intel Xeon).", "r²SCAN relaxation of the superlattice (120 atoms): 251 s on 16 vCPUs (Intel Xeon)."]}